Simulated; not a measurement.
{"formula": "Y6Ge3SeS2", "space_group": "C2/m", "property": "vacancy", "of": {"defect": "Se vacancy", "charge": 0}, "method": {"name": "r²SCAN supercell, relaxed in a fixed cell", "program": "dft", "known_error": "In 25 pure metals the vacancy's energy was 0.3 eV from the measured one on average and up to 1.1 eV off; no alloy or metallic compound was checked, and of magnetic compounds only two oxides, whose O vacancies were 0.3 and 0.9 eV too high."}, "notes": ["It is in a supercell of 48 atoms that repeats every 10.8 Å.", "Its cell was run without spin, so no moment was looked for.", "In the compound the chemical potential of Se is at most its element's, and wherever it is lower, the vacancy costs less by as much."], "structure": {"cell": {"a": 17.829, "b": 4.079, "c": 8.185, "beta": 103.49}, "sites": [["Y", "4i", 0.1659, 0, 0.0858], ["Y", "4i", 0.1703, 0, 0.5819], ["Y", "4i", 0.5005, 0, 0.2414], ["Ge", "2a", 0, 0, 0], ["Ge", "4i", 0.334, 0, 0.6677], ["Se", "2c", 0, 0, 0.5], ["S", "4i", 0.3327, 0, 0.1659]], "relaxed_in": "r²SCAN", "starting_structure": "a calculated one from the Alexandria database"}, "values": {"formation_energy_with_its_atom_put_in_its_element_eV": 4.89, "the_same_with_no_atom_moved_eV": 4.91, "element_as": "trigonal Se (space group P3_121)", "change_of_net_moment_muB": null}, "ground_state": {"method": "r²SCAN", "program": "dft", "energy_above_hull_meV_per_atom": 34, "magnetic_order": "none"}, "notes_on_the_results": {"notes": ["Relaxing moves the nearest atoms: 6 Y by 0.02 Å outwards.", "A learned potential (PET-OMat) gave DFT its first guess, and found no other low minimum by pushing the atoms around this vacancy."]}, "run_times": {"this_property": ["The learned potential PET-OMat, relaxations of a supercell with a vacancy (47 atoms, 1 defect position): 24 s on 16 vCPUs (AMD EPYC).", "r²SCAN relaxation in a fixed cell, 2 runs (18 k-points, 4 steps): 31 s (47 atoms) and 33 s (48 atoms) on 16 vCPUs (AMD EPYC).", "r²SCAN single point, 3 runs: from 24 s (47 atoms, 18 k-points) to 1.7 min (47 atoms, 144 k-points) on 16 vCPUs (AMD EPYC), summing to 2.7 min.", "r²SCAN single point (12 atoms, 72 k-points): 18 s on 4 vCPUs (AMD EPYC).", "Together these used 67 vCPU-minutes.", "Its runs, timed or not, include those on the perfect crystal, but not any shared ones behind its element's energy."]}}